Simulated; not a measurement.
{"formula": "NaCuSe", "space_group": "P4/nmm", "property": "infrared spectrum", "method": {"name": "r²SCAN, from the harmonic vibrations at Γ and the Born charges", "program": "dft", "known_error": "In our tests of r²SCAN on 200 measured infrared and Raman lines of 41 crystals, half of the frequencies were within 1.6% and nine in ten within 7%, soft ones worst, but no intensity was compared with a measurement."}, "notes": ["By symmetry, the optical modes are 2A1g + B1g + 3Eg, seen in Raman spectra alone; and 2A2u + 2Eu, seen in infrared spectra alone.", "Only a few kinds of bond are examined in naming a mode's motion, so it may also stretch others.", "The lines are at their harmonic, transverse frequencies. Stability away from Γ wasn't calculated. Intensities are areas, averaged over directions and for a mole of the formula as it's written. A relative one has the largest as 100, and is null where symmetry forbids the line. Brackets give the direction of the field that is absorbed. Only the main shares of the kinetic energy are given.", "The remaining notes are on the crystal's structure and ground state.", "A real form can lie above another if it is made at high pressure or temperature. DFT can also misrank two forms, as r²SCAN puts rutile above anatase, and hcp Co above bcc.", "r²SCAN puts Cu's and Ag's filled d levels too high, so such a compound's gap is typically 0.6 to 1.1 eV too narrow, and can close."], "caution": "The crystal's structure or ground state is in some doubt; see the notes after the results.", "values": {"infrared_active_lines": 4, "strongest_line_cm-1": 166, "its_intensity_km_per_mol": 199, "total_intensity_km_per_mol": 408, "highest_polar_longitudinal_frequency_cm-1": 204, "lines": [{"frequency_cm-1": 39, "symmetry": "Eg", "relative_intensity": null, "raman_active": true, "kinetic_energy": "Cu 71%, Se 28%"}, {"frequency_cm-1": 85, "symmetry": "Eu (⊥ c)", "relative_intensity": 39, "raman_active": false, "kinetic_energy": "Cu 62%, Se 30%", "motion": "stretches Cu–Se"}, {"frequency_cm-1": 103, "symmetry": "B1g", "relative_intensity": null, "raman_active": true, "kinetic_energy": "Cu 100%", "motion": "stretches Cu–Se"}, {"frequency_cm-1": 122, "symmetry": "Eg", "relative_intensity": null, "raman_active": true, "kinetic_energy": "Se 44%, Na 32%, Cu 24%", "motion": "stretches Cu–Se"}, {"frequency_cm-1": 132, "symmetry": "A2u (∥ c)", "relative_intensity": 48, "raman_active": false, "kinetic_energy": "Se 52%, Cu 37%", "motion": "stretches Cu–Se"}, {"frequency_cm-1": 164, "symmetry": "A1g", "relative_intensity": null, "raman_active": true, "kinetic_energy": "Se 93%"}, {"frequency_cm-1": 166, "symmetry": "Eu (⊥ c)", "relative_intensity": 100, "raman_active": false, "kinetic_energy": "Na 78%, Se 22%"}, {"frequency_cm-1": 171, "symmetry": "A2u (∥ c)", "relative_intensity": 18, "raman_active": false, "kinetic_energy": "Na 75%, Cu 25%"}, {"frequency_cm-1": 179, "symmetry": "A1g", "relative_intensity": null, "raman_active": true, "kinetic_energy": "Na 93%"}, {"frequency_cm-1": 185, "symmetry": "Eg", "relative_intensity": null, "raman_active": true, "kinetic_energy": "Na 66%, Se 28%"}]}, "structure": {"origin_choice": 2, "cell": {"a": 4.053, "c": 6.826}, "sites": [["Na", "2c", 0.25, 0.25, 0.338], ["Cu", "2a", 0.75, 0.25, 0], ["Se", "2c", 0.25, 0.25, 0.7772]], "relaxed_in": "r²SCAN", "starting_structure": "a measured one from the Crystallography Open Database"}, "ground_state": {"method": "r²SCAN", "program": "dft", "energy_above_hull_meV_per_atom": 41, "magnetic_order": "none"}, "notes_on_the_results": {"notes": ["The Born charges, as means over directions and each element's atoms, are 1.15 for Na, 1.07 for Cu and −2.22 for Se.", "The remaining notes are on the crystal's structure and ground state.", "Another structure of this formula, one built by analogy with a form of KCuSe, in space group P6_3/mmc, lies 16 meV per atom below the crystal."]}, "run_times": {"this_property": ["r²SCAN DFPT Γ-point phonons, permittivity and Born charges with their ground state (6 atoms, 384 k-points, further k-points of its own for the field's response): 36 s on 16 vCPUs (AMD EPYC)."]}}